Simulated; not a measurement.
{"formula": "CaWO4", "space_group": "I4_1/a", "property": "band gap under pressure", "method": {"name": "r²SCAN, from cells of slightly less and more volume with the shape and atoms relaxed, at 0 K", "program": "dft", "known_error": "In our tests of r²SCAN on nine mostly stiff crystals without moments, the gap's dE/d ln V was on average 1.0 eV from the measured one and its dE/dP 7 meV per GPa, though a soft crystal's error per GPa can be many times that."}, "notes": ["The slopes leave out spin–orbit coupling, which can change them.", "The remaining notes are on the crystal's structure and ground state.", "In a wide-gap oxide of Ti, V, Nb, Ta, Mo or W, the gap in r²SCAN is typically 0 to 15% below the measured edge of absorption, by our tests."], "caution": "Some of these results are doubtful; see the notes after them.", "values": {"gap_slope_with_pressure_meV_per_GPa": -7.8, "gap_slope_with_log_volume_eV": 0.65, "least_direct_gap_slope_with_log_volume_eV": 0.65, "hydrostatic_bulk_modulus_GPa": 84.2}, "measured": ["The measured bulk modulus is 74 ± 7 GPa, at room temperature, by x-ray diffraction under pressure, on a powder (Errandonea et al., arXiv:cond-mat/0504133, 2005).", "Crystals usually soften as they warm, so a modulus that is measured at room temperature tends to lie below the true one at 0 K.", "Measured: bulk modulus 77.28 GPa (tetragonal, 295 K, Hill average of measured adiabatic single-crystal elastic constants).", "Measured: bulk modulus 78 GPa.", "Measured: pressure slope of the gap -2.1 meV/GPa (scheelite, direct gap)."], "structure": {"origin_choice": 2, "cell": {"a": 5.243, "c": 11.341}, "sites": [["Ca", "4a", 0, 0.25, 0.125], ["W", "4b", 0, 0.25, 0.625], ["O", "16f", 0.1535, 0.0087, 0.711]], "relaxed_in": "r²SCAN", "starting_structure": "a calculated one from the Materials Project"}, "ground_state": {"method": "r²SCAN", "program": "dft", "energy_above_hull_meV_per_atom": 0, "band_gap_eV": 4.6, "band_gap_with_spin_orbit_eV": 4.56, "magnetic_order": "none"}, "notes_on_the_results": {"notes": ["With 2% less and more volume (steps of 0.02 in ln V), and the shape and atoms relaxed, the pressure changes by +1.77 and −1.60 GPa, which is a bulk modulus of 84.2 GPa. Each 1% of volume changes a by 0.30% and c by 0.41%.", "The r²SCAN gap changes by −12 meV when squeezed and by +14 meV when stretched, so dE/d ln V is 0.65 eV and dE/dP is −7.8 meV per GPa.", "The gap stays direct, so the least direct gap has nearly the same slope.", "A slope of under 1 eV in the volume is within the method's error, so even its sign is unsure.", "The remaining notes are on the crystal's structure and ground state.", "The crystal's relaxation began in space group C2/c with 12 atoms in the primitive cell, and ended within 0.03 Å of the higher symmetry of space group I4_1/a.", "An estimate puts this formula's other structure higher. It rests on a stored DFT result in the DFT code's r²SCAN+rVV10, shifted by a fit to the scale of the DFT code's r²SCAN. Only the shift depends on a structure that a learned potential relaxed."]}, "run_times": {"this_property": ["r²SCAN relaxation in a fixed cell, 5 runs (12 atoms, 245 k-points): from 3 s (1 step) to 18 s (4 steps) on 16 vCPUs (AMD EPYC), summing to 39 s.", "r²SCAN single point with band energies, 3 runs (12 atoms, 75 k-points, bands at 24 k-points): 4 s each on 4 vCPUs (AMD EPYC), summing to 12 s.", "Together these used 11 vCPU-minutes."]}}